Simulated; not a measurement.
{"formula": "Cu2SnS3", "space_group": "Cc", "property": "the optical frequencies, with the atoms that move in each", "method": {"name": "lattice dynamics at Γ, starting from the crystal as relaxed in AM05", "program": "VASP 6.6.1", "run_in": "AM05", "as_run": ["VASP calculated the vibrations at Γ from displacements in AM05, for the relaxed crystal."], "in_general": "The harmonic frequencies at the zone centre of the primitive cell are calculated in the ground state's own method and magnetic order, for a metal or an insulator. They leave out the longitudinal shift, anharmonicity and the rest of the zone, so they can't show that a crystal is stable. Against 15 or more crystals' measurements, r²SCAN's and HSE06's highest frequency was typically 2 or 3% off, more if soft. Our DFT code gives the force constants, or VASP the forces on displaced atoms, from which our own scripts take them. The scripts impose the crystal's symmetry and the acoustic sum rule, and find the modes."}, "notes": ["VASP calculated the vibrations at Γ from displacements in AM05, for the relaxed crystal."], "values": {"lowest_optical_vibration_at_Γ_in_cm⁻¹": 57, "highest_vibration_at_Γ_without_the_longitudinal_shift_in_cm⁻¹": 346}, "structure": {"cell": {"a": 6.604, "b": 11.439, "c": 6.632, "beta": 109.65}, "sites": [["Cu", "4a", 0, 0.0814, 0], ["Cu", "4a", 0.0095, 0.2482, 0.4994], ["Sn", "4a", 0.0208, 0.407, 0.0175], ["S", "4a", 0.3688, 0.0922, 0.115], ["S", "4a", 0.3745, 0.2625, 0.6364], ["S", "4a", 0.4092, 0.4153, 0.1366]], "relaxed_in": "AM05", "starting_structure": "a measured one from the Crystallography Open Database"}, "notes_on_the_results": {"notes": ["Optical vibrations at Γ in cm⁻¹, each with the element that has the largest share of its kinetic energy: 57 (45% Cu), 60 (46% Cu), 68 (74% Cu), 75 (57% Cu), 77 (46% Cu), 82 (61% Cu), 89 (61% Cu), 91 (59% Cu), 94 (56% Cu), 95 (54% Cu), 135 (76% Cu), 136 (52% Cu), 147 (83% Cu), 150 (89% Cu), 151 (85% Cu), 236 (77% S), 238 (79% S), 242 (73% S), 252 (78% S), 256 (80% S), 268 (94% S), 272 (83% S), 277 (92% S), 280 (94% S), 282 (84% S), 283 (93% S), 288 (90% S), 293 (88% S), 306 (97% S), 323 (87% S), 326 (88% S), 342 (81% S), 346 (82% S).", "Each element's frequency in cm⁻¹, if one of its atoms moved in every primitive cell, all in step, with the other atoms held, as a root mean square over sites and directions: Cu 133, Sn 156 and S 266. The root mean square of all the frequencies at Γ, with the three acoustic ones as zero, is 213 cm⁻¹."]}, "run_times": {"this_calculation": ["VASP, AM05 forces in one displaced cell for Γ phonons, 36 runs (12 atoms, 448 k-points): 8.8 to 19 min each on 16 vCPUs, summing to 7.8 h."]}}